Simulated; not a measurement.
{"formula": "Co2Ir3", "space_group": "R-3m", "property": "surface energy and work function", "of": {"face": "(0 1 -1 2)", "termination": "half a plane of Ir, with Co at 0.46 Å, Ir at 0.93 Å and Ir at 1.36 Å beneath it as cut"}, "method": {"name": "r²SCAN on a slab", "program": "dft", "known_error": "In our r²SCAN tests on four faces of Fe and Ni, work functions were 0.25 to 1.0 eV too low, and Fe's mean surface energy matched measurement; other magnets' are untested."}, "notes": ["The slab was started in the crystal's magnetic order, and no other was tried at the face.", "The surface stress is rough: in our test on one face of a metal, it went from 0.8 to 1.9 N/m with the mesh and the thickness.", "The moments are sizes, for each element's outermost atoms, however deep those lie. Each is within a sphere whose radius is about 0.4 of its atom's shortest bond, so a change in that bond at the face changes the value by that alone.", "The cut leaves half of one plane on each side, and a face that ends in a whole plane can have very different values.", "The cut breaks 24.5 Ir–Ir (2.67 to 2.77 Å), 17.5 Co–Ir (2.58 to 2.60 Å) and 14.0 Co–Co (2.67 Å) bonds per nm², for the two new faces together.", "The slab is bare and stoichiometric. A learned potential (PET-OMat) chose its cut and starting positions, from which r²SCAN relaxed it. A reconstruction may have been missed, and no other thickness was tried.", "The values leave out spin–orbit coupling.", "The remaining notes are on the crystal's structure and ground state.", "r²SCAN puts the magnetic metals Cr, Fe and Co too low in energy beside many of their compounds, so one that has been made can seem unstable, most of all where that element is among its competing phases.", "r²SCAN can give a metal moments that are too large, or that the real one lacks, and can choose the wrong order."], "values": {"surface_energy_J_per_m2": 2.57, "work_function_eV": 5.1, "tensile_surface_stress_averaged_over_directions_N_per_m": 2.3, "outer_atoms_move_out_from_slab_middle_A": {"Ir": -0.15}, "moment_within_spheres_of_topmost_atoms_μB": {"Co": 2.15}, "their_moment_within_spheres_in_the_crystal_μB": {"Co": 2.01}}, "structure": {"cell": {"a": 2.668, "c": 31.848}, "sites": [["Co", "6c", 0, 0, 0.3991], ["Ir", "3a", 0, 0, 0], ["Ir", "6c", 0, 0, 0.2027]], "relaxed_in": "r²SCAN", "starting_structure": "a calculated one from the Alexandria database", "slab": {"atoms": 50, "thickness_A": 11.4, "surface_cell": {"a": 2.67, "b": 21.45, "gamma": 90.0}}}, "ground_state": {"method": "r²SCAN", "program": "dft", "energy_above_hull_meV_per_atom": 39, "magnetic_order": "antiferromagnetic"}, "notes_on_the_results": {"notes": ["Another cut of this face gives 2.58 J/m²."]}, "run_times": {"this_property": ["The learned potential PET-OMat, first guess at the structure, which DFT may not use (5 atoms): 8 s on 4 vCPUs (AMD EPYC).", "The learned potential PET-OMat, screening and relaxations of candidate slabs, 3 runs (at most 96 atoms): from 31 s (1 face) to 77 s (14 faces) on 16 vCPUs (AMD EPYC), summing to 2.4 min.", "r²SCAN relaxation in a fixed cell (5 atoms, 196 k-points, spin-polarised, cell with vacuum, 4 steps): 19 s on 4 vCPUs (Intel Xeon 6975P-C).", "r²SCAN single point, 2 runs (5 atoms, spin-polarised): 15 s (441 k-points, cell with vacuum) and 2.2 min (3,087 k-points) on 4 vCPUs.", "r²SCAN relaxation in a fixed cell, 3 runs (spin-polarised, cell with vacuum): from 7.7 min (50 atoms, 28 k-points, 5 steps) to 21 min (50 atoms, 28 k-points, 6 steps) on 16 vCPUs (Intel Xeon), summing to 39 min.", "r²SCAN relaxation in a fixed cell (25 atoms, 56 k-points, spin-polarised, cell with vacuum, 4 steps): 7 s on one H100 GPU.", "r²SCAN single point, 7 runs (spin-polarised): from 2.4 min (10 atoms, 1,827 k-points) to 13 min (25 atoms, 126 k-points, cell with vacuum) on 16 vCPUs (Intel Xeon), summing to 42 min.", "r²SCAN single point (5 atoms, 3,654 k-points, spin-polarised): 7 s on one H100 GPU.", "Together these used 22 vCPU-hours and 14 s of an H100.", "These runs were for 5 cuts of its faces together."]}}